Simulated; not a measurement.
{"material": "amorphous Al₆₀Y₄₀ oxide", "family": "amorphous high-κ oxides", "design": {"base": "Al", "second": "Y", "second_percent": 40, "third": null, "third_percent": 0, "fourth": null, "fourth_percent": 0, "nitrogen": 0}, "nominal_atomic_percent": {"Al": 24.0, "O": 60.0, "Y": 16.0}, "method": "One cell of this glass, which learned potentials quenched from the melt and DFT then relaxed. One cell's values scatter about the glass's. Springs kept the hot anions from pairing. So fast a quench leaves more disorder than a real glass has, and the composition may really crystallise or unmix. VASP then calculated the cells in r²SCAN+rVV10 at one k-point, without spin. A cell counts as relaxed if no force is over 0.15 eV/Å. A learned potential proposes how the ions follow a strain or a field, and directions in which it slides are pinned. That can leave one cell's modulus a fifth too high. The moduli are Voigt's averages, an upper bound. Neighbours are counted within 1.32 times the cation's usual distance to its three nearest anions, and their means are over the cations. The mean bond length averages each kind of bond's median. The formation energy is from the elements' crystals and molecules, whose runs had their own cutoff and k-meshes, with no correction. The electrons' responses are plain r²SCAN's. The spectrum is of independent electrons on a finer mesh, with the empty bands raised by HSE06's shift. Tauc's line is fitted where α is 30,000 to 200,000 per cm, and no gap is given where it ends well below the cells' lowest transitions. The index is at 633 nm, from ε∞ in a finite field, with that spectrum's dispersion.", "check_against_measurements": {"summary": "Against measurements on dense films and bulk glasses of oxides and oxynitrides, this method's mean error, and its root-mean-square error in a change, were: density 1% low and 5% (45 cases); Young's modulus 18% low and 21% (29 cases); index 1% high and 3% (34 cases); dielectric constant κ 3% low and 37% (76 cases); Tauc gap 13% low and 23% (31 cases, and 1 with no value). Over amorphous materials of all sorts, they were 1% high and 2% for 50 bond lengths, and 1% high and 13% for 53 coordination numbers. No formation energy or thermal conductivity was compared.", "properties": {"density": {"bar": "met", "least_change_taken_as_resolved": "12%"}, "Young's modulus": {"bar": "missed, with an error in a change of 21% (23% among films), against a bar of 11% and 64% for predicting no change", "least_change_taken_as_resolved": "26%"}, "refractive index": {"bar": "missed, with an error in a change of 4.1% among films, against a bar of 3.5% and 19% for predicting no change", "least_change_taken_as_resolved": "7%"}, "dielectric constant κ": {"bar": "missed, with an error in a change of 37% (45% among films), against a bar of 15% and 90% for predicting no change", "least_change_taken_as_resolved": "57%"}, "Tauc gap": {"bar": "missed, with an error in a change of 23%, against a bar of 9% and 39% for predicting no change", "least_change_taken_as_resolved": "26%"}, "mean bond length": {"bar": "missed, with an error in a change of 2.7% among films, against a bar of 2% and 22% for predicting no change", "least_change_taken_as_resolved": "4%"}, "mean coordination number": {"bar": "missed, with an error in a change of 13% (15% among films), against a bar of 10% and 69% for predicting no change", "least_change_taken_as_resolved": "17%"}}}, "atoms_in_the_cell": {"Al": 24, "O": 60, "Y": 16}, "density_g_per_cm3": 4.043, "youngs_modulus_gpa": 117.289, "mean_coordination": 5.3, "mean_bond_length_angstrom": 2.039, "formation_energy_ev_per_atom": -3.489, "static_dielectric_constant": 13.902, "refractive_index": 1.805, "tauc_gap_ev": 5.662, "bulk_modulus_gpa": 115.028, "shear_modulus_gpa": 44.092, "electronic_dielectric_constant": 3.189, "hse06_gap_between_levels_at_gamma_ev": 5.335, "failures": [], "structure_from_the_learned_potential": {"cubic_cell_side_angstrom": 10.763, "positions_angstrom": {"Al": [[6.956, 5.079, 1.047], [0.806, 2.464, 10.501], [10.31, 1.27, 3.133], [6.307, 0.985, 10.19], [9.51, 5.019, 10.068], [1.695, 10.175, 0.364], [9.527, 0.446, 10.098], [7.262, 0.738, 4.322], [9.902, 9.614, 1.67], [4.646, 2.746, 4.453], [10.503, 9.319, 4.826], [9.399, 6.512, 2.044], [1.807, 7.48, 6.418], [2.501, 1.747, 2.271], [0.586, 5.121, 7.283], [4.055, 5.888, 4.301], [6.504, 4.12, 9.061], [9.317, 7.549, 7.914], [5.745, 2.811, 2.079], [7.879, 5.081, 6.48], [2.09, 2.678, 7.566], [9.857, 6.453, 5.106], [7.076, 9.568, 6.864], [8.91, 2.385, 1.032]], "O": [[4.38, 0.826, 9.36], [5.123, 7.19, 3.744], [3.496, 6.773, 5.784], [8.042, 1.296, 10.548], [4.167, 1.351, 5.332], [0.071, 10.687, 5.909], [9.214, 6.885, 9.558], [8.359, 3.468, 6.059], [4.655, 4.392, 4.952], [8.054, 8.777, 8.076], [1.915, 2.882, 9.288], [0.69, 3.393, 6.783], [1.894, 2.917, 1.095], [2.029, 9.199, 9.712], [2.26, 0.984, 7.218], [0.061, 5.04, 8.944], [9.459, 9.564, 10.653], [9.988, 3.194, 10.613], [5.329, 4.441, 1.482], [0.662, 0.677, 10.312], [1.33, 1.399, 3.523], [2.187, 6.067, 0.55], [6.663, 10.158, 3.363], [8.825, 8.166, 1.959], [8.88, 1.513, 4.216], [7.5, 3.197, 1.718], [3.749, 3.288, 7.564], [5.446, 1.574, 0.881], [6.526, 6.752, 0.559], [9.289, 8.122, 5.052], [3.608, 9.717, 3.74], [7.942, 5.631, 2.387], [6.122, 9.953, 10.493], [7.405, 0.415, 6.102], [9.766, 0.821, 1.467], [5.397, 9.933, 7.356], [6.531, 5.032, 7.56], [3.986, 2.495, 2.833], [4.521, 7.218, 9.046], [0.696, 6.124, 5.805], [10.19, 10.174, 3.353], [6.325, 2.32, 3.843], [10.293, 5.76, 0.762], [2.048, 6.162, 7.879], [6.297, 2.377, 8.932], [10.075, 3.085, 2.563], [0.856, 9.045, 1.428], [10.397, 6.05, 3.402], [0.211, 8.132, 7.695], [9.739, 0.661, 8.369], [6.656, 8.351, 5.707], [7.756, 4.603, 10.209], [3.895, 8.479, 1.104], [4.902, 4.622, 9.645], [2.869, 0.37, 1.257], [9.276, 6.043, 6.976], [2.723, 9.059, 6.908], [1.337, 8.544, 4.776], [2.706, 5.886, 3.194], [8.074, 5.777, 4.863]], "Y": [[9.459, 1.669, 6.504], [4.991, 1.399, 7.343], [8.342, 3.794, 3.77], [4.209, 5.517, 7.608], [7.667, 8.312, 10.37], [1.127, 4.836, 2.101], [4.927, 10.204, 1.883], [4.381, 6.392, 0.338], [3.884, 2.787, 10.205], [2.404, 8.068, 2.751], [0.879, 10.225, 8.058], [4.559, 8.69, 5.488], [0.956, 6.962, 9.785], [2.253, 0.125, 5.163], [4.187, 9.3, 9.123], [7.269, 7.712, 3.77]]}}, "structure_relaxed_by_dft": {"cubic_cell_side_angstrom": 10.756, "positions_angstrom": {"Al": [[6.954, 5.076, 1.06], [0.806, 2.465, 10.49], [10.303, 1.269, 3.121], [6.297, 0.982, 10.189], [9.5, 5.027, 10.059], [1.693, 10.157, 0.366], [9.522, 0.454, 10.097], [7.259, 0.739, 4.321], [9.891, 9.612, 1.66], [4.641, 2.733, 4.459], [10.493, 9.319, 4.817], [9.402, 6.524, 2.034], [1.793, 7.475, 6.41], [2.499, 1.743, 2.265], [0.595, 5.108, 7.272], [4.047, 5.876, 4.3], [6.5, 4.127, 9.059], [9.309, 7.546, 7.909], [5.734, 2.809, 2.083], [7.87, 5.086, 6.471], [2.103, 2.674, 7.556], [9.845, 6.461, 5.1], [7.07, 9.555, 6.854], [8.898, 2.39, 1.031]], "O": [[4.392, 0.818, 9.363], [5.107, 7.182, 3.729], [3.483, 6.765, 5.776], [8.029, 1.297, 10.546], [4.171, 1.336, 5.337], [0.074, 10.678, 5.908], [9.198, 6.879, 9.551], [8.367, 3.473, 6.061], [4.65, 4.383, 4.955], [8.055, 8.779, 8.067], [1.908, 2.889, 9.272], [0.711, 3.387, 6.76], [1.9, 2.912, 1.087], [2.018, 9.179, 9.707], [2.27, 0.977, 7.229], [0.043, 5.033, 8.92], [9.465, 9.558, 10.631], [9.98, 3.192, 10.603], [5.328, 4.447, 1.509], [0.67, 0.677, 10.314], [1.325, 1.404, 3.517], [2.189, 6.038, 0.538], [6.664, 10.148, 3.358], [8.806, 8.172, 1.94], [8.878, 1.508, 4.211], [7.487, 3.192, 1.721], [3.765, 3.282, 7.569], [5.435, 1.574, 0.885], [6.523, 6.76, 0.587], [9.277, 8.13, 5.049], [3.601, 9.712, 3.738], [7.962, 5.62, 2.382], [6.123, 9.945, 10.492], [7.395, 0.414, 6.098], [9.753, 0.815, 1.454], [5.395, 9.918, 7.353], [6.526, 5.036, 7.556], [3.982, 2.482, 2.84], [4.513, 7.208, 9.047], [0.687, 6.114, 5.799], [10.186, 10.17, 3.344], [6.321, 2.307, 3.846], [10.291, 5.76, 0.756], [2.047, 6.149, 7.873], [6.294, 2.383, 8.934], [10.065, 3.081, 2.555], [0.849, 9.029, 1.427], [10.41, 6.096, 3.393], [0.216, 8.114, 7.679], [9.742, 0.679, 8.367], [6.646, 8.33, 5.705], [7.749, 4.606, 10.213], [3.871, 8.484, 1.088], [4.904, 4.623, 9.656], [2.865, 0.362, 1.256], [9.258, 6.057, 6.959], [2.713, 9.057, 6.9], [1.328, 8.532, 4.776], [2.701, 5.881, 3.192], [8.066, 5.774, 4.849]], "Y": [[9.469, 1.676, 6.501], [5.005, 1.389, 7.344], [8.339, 3.787, 3.765], [4.204, 5.518, 7.611], [7.663, 8.31, 10.367], [1.125, 4.829, 2.102], [4.921, 10.197, 1.885], [4.378, 6.39, 0.361], [3.881, 2.782, 10.189], [2.397, 8.059, 2.76], [0.88, 10.214, 8.052], [4.552, 8.681, 5.488], [0.973, 6.959, 9.774], [2.256, 0.124, 5.169], [4.182, 9.293, 9.126], [7.255, 7.71, 3.755]]}}, "run_times": ["melt and quench on the learned potential PET-MAD-S 1.6 (with VASP's single points, to correct its pressure), 6 runs (100 atoms): 3,763 to 8,430 s each on 4 vCPUs (AMD EPYC, Intel Xeon).", "r²SCAN+rVV10 relaxation in VASP, 6 runs (100 atoms): 219 to 526 s each on 16 vCPUs (AMD EPYC, Intel Xeon).", "r²SCAN response to a field in VASP, 4 runs (100 atoms): 1,096 to 1,952 s each on 16 vCPUs (AMD EPYC, Intel Xeon).", "r²SCAN+rVV10 force constants in VASP, 4 runs (100 atoms): 357 to 592 s each on 16 vCPUs (AMD EPYC, Intel Xeon).", "r²SCAN+rVV10 elastic constants in VASP, 6 runs (100 atoms): 627 to 1,098 s each on 16 vCPUs (AMD EPYC, Intel Xeon).", "HSE06 levels in VASP, 4 runs (100 atoms): 173 to 287 s each on 16 vCPUs (AMD EPYC, Intel Xeon).", "r²SCAN optical spectrum in VASP, 4 runs (100 atoms): 446 to 1,291 s each on 16 vCPUs (AMD EPYC, Intel Xeon)."]}